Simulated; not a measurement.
{"formula": "MnCrAsO6", "space_group": "P4_2nm", "property": "phonon spectrum", "method": {"name": "harmonic phonons by finite displacements in r²SCAN+U", "program": "The DFT code for the forces and phonopy 4.13 for the interpolation, with our own scripts for the force constants and sums", "known_error": "In our tests of r²SCAN on magnetic insulators, mostly with a U, the highest optical frequency at Γ, without any longitudinal shift, was typically 1% from the measured one and at worst 35% (17 crystals), and the entropy, which lacks the spins' part, up to 22% too low (4)."}, "notes": ["The force constants are from frozen waves at 8 distinct wavevectors, on a superlattice that is at least 12 Å across.", "The LO–TO splitting is from Born charges and ε∞ found by perturbation theory with PBEsol+U, on the crystal as relaxed in PBEsol+U, with a U of 2.8 eV on Cr and 3.9 eV on Mn, so the longitudinal modes and the highest frequency are less sure than the rest.", "The sums over the modes are given whether or not the crystal survives to each temperature, and leave out anharmonicity, thermal expansion and the spins' part.", "The forces are those of its calculated ferrimagnetic order at 0 K.", "An instability between the calculated wavevectors could be missed, as could a weak one to a uniform strain.", "The Debye temperature is that of a Debye spectrum with the same mean frequency, and can lie far from the usual one, which rests on the sound waves.", "The dispersion's lines are in the reciprocal axes of the conventional cell, and run from Γ up to the wave that doubles the primitive cell. A point with * is interpolated, which is least sure for the lowest branches, and can make a real mode imaginary. At ζ = 0 the longitudinal modes have their shift for that direction.", "The remaining notes are on the crystal's structure and ground state.", "In our tests on oxides, the gap in r²SCAN with a U missed measured ones by 0.5 eV on average, and was about as often too wide as too narrow.", "r²SCAN+U can choose the wrong magnetic order, or give one to a crystal that really has none."], "values": {"has_imaginary_modes": false, "highest_frequency_cm-1": 824, "optical_frequencies_at_gamma_cm-1": [132, 167, 167, 214, 214, 235, 243, 294, 300, 300, 314, 314, 327, 327, 335, 343, 344, 344, 349, 349, 364, 386, 386, 394, 410, 431, 447, 530, 530, 538, 542, 542, 576, 576, 587, 590, 590, 597, 607, 617, 617, 636, 665, 665, 677, 705, 730, 774, 775, 804, 823], "frequencies_at_zone_boundary_cm-1": {"Z": [93, 93, 106, 106, 177, 177, 181, 181, 251, 251, 271, 271, 308, 308, 314, 314, 331, 331, 336, 336, 337, 337, 361, 361, 388, 388, 426, 426, 440, 440, 523, 523, 555, 555, 577, 577, 584, 584, 587, 587, 615, 615, 633, 633, 662, 662, 678, 678, 744, 744, 773, 773, 815, 815], "M": [151, 151, 186, 186, 194, 194, 213, 213, 248, 248, 265, 265, 291, 291, 312, 312, 317, 317, 338, 338, 370, 370, 376, 376, 387, 387, 396, 396, 421, 421, 538, 538, 542, 542, 555, 555, 586, 586, 588, 588, 604, 604, 612, 612, 629, 629, 665, 665, 743, 743, 784, 784, 814, 814], "R": [168, 168, 195, 195, 219, 219, 227, 227, 239, 239, 250, 250, 294, 294, 304, 304, 316, 316, 327, 327, 335, 335, 337, 337, 394, 394, 409, 409, 453, 453, 530, 530, 549, 549, 566, 566, 598, 598, 607, 607, 612, 612, 658, 658, 676, 676, 679, 679, 727, 727, 784, 784, 806, 806], "A": [168, 168, 170, 170, 203, 203, 235, 243, 271, 271, 282, 290, 291, 291, 291, 293, 312, 312, 312, 314, 322, 322, 336, 338, 407, 407, 430, 431, 431, 438, 529, 529, 539, 555, 555, 557, 584, 593, 593, 596, 601, 601, 605, 625, 626, 626, 661, 661, 741, 746, 783, 786, 813, 814], "X": [173, 173, 193, 193, 208, 208, 222, 222, 236, 236, 254, 254, 277, 277, 290, 290, 308, 308, 337, 337, 353, 353, 379, 379, 399, 399, 411, 411, 429, 429, 533, 533, 549, 549, 561, 561, 592, 592, 601, 601, 612, 612, 661, 661, 674, 674, 691, 691, 723, 723, 772, 772, 819, 819]}, "dispersion_cm-1": {"(ζ, 0, 0)": {"ζ = 0": [0, 0, 0, 132, 167, 167, 214, 215, 235, 243, 294, 300, 303, 314, 315, 327, 335, 335, 343, 344, 344, 349, 364, 369, 386, 394, 410, 431, 436, 447, 530, 531, 538, 542, 554, 576, 580, 587, 590, 591, 597, 607, 617, 628, 636, 665, 677, 705, 730, 774, 775, 779, 804, 823], "ζ = 1/4*": [96, 121, 137, 174, 179, 188, 204, 227, 229, 236, 273, 276, 291, 303, 306, 313, 327, 332, 341, 342, 354, 358, 363, 367, 377, 408, 414, 424, 433, 437, 523, 537, 547, 547, 551, 575, 577, 592, 593, 595, 604, 609, 639, 648, 651, 666, 679, 706, 720, 758, 765, 786, 806, 824], "ζ = 1/2": [173, 173, 193, 193, 208, 208, 222, 222, 236, 236, 254, 254, 277, 277, 290, 290, 308, 308, 337, 337, 353, 353, 379, 379, 399, 399, 411, 411, 429, 429, 533, 533, 549, 549, 561, 561, 592, 592, 601, 601, 612, 612, 661, 661, 674, 674, 691, 691, 723, 723, 772, 772, 819, 819]}, "(ζ, ζ, 0)": {"ζ = 0": [0, 0, 0, 132, 167, 167, 214, 215, 235, 243, 294, 300, 303, 314, 315, 327, 335, 335, 343, 344, 344, 349, 364, 369, 386, 394, 410, 431, 436, 447, 530, 531, 538, 542, 554, 576, 580, 587, 590, 591, 597, 607, 617, 628, 636, 665, 677, 705, 730, 774, 775, 779, 804, 823], "ζ = 1/4": [92, 128, 180, 196, 200, 210, 217, 220, 229, 239, 256, 261, 272, 296, 309, 319, 325, 330, 331, 334, 347, 366, 369, 376, 378, 408, 412, 414, 430, 430, 530, 535, 542, 551, 553, 569, 576, 582, 596, 597, 605, 614, 623, 636, 665, 669, 673, 698, 713, 757, 767, 788, 811, 821], "ζ = 1/2": [151, 151, 186, 186, 194, 194, 213, 213, 248, 248, 265, 265, 291, 291, 312, 312, 317, 317, 338, 338, 370, 370, 376, 376, 387, 387, 396, 396, 421, 421, 538, 538, 542, 542, 555, 555, 586, 586, 588, 588, 604, 604, 612, 612, 629, 629, 665, 665, 743, 743, 784, 784, 814, 814]}, "(0, 0, ζ)": {"ζ = 0": [0, 0, 0, 132, 167, 167, 214, 214, 235, 243, 294, 300, 300, 314, 314, 327, 327, 335, 343, 344, 344, 349, 349, 364, 386, 386, 397, 411, 431, 447, 530, 530, 542, 542, 576, 576, 583, 590, 590, 597, 607, 617, 617, 634, 665, 665, 677, 705, 722, 730, 774, 776, 805, 823], "ζ = 1/4*": [50, 50, 93, 143, 143, 145, 214, 231, 231, 246, 282, 288, 288, 311, 318, 318, 323, 323, 341, 341, 356, 357, 358, 358, 387, 387, 393, 431, 434, 445, 526, 526, 548, 548, 577, 577, 583, 588, 589, 589, 616, 616, 620, 635, 664, 664, 675, 692, 732, 741, 774, 774, 809, 821], "ζ = 1/2": [93, 93, 106, 106, 177, 177, 181, 181, 251, 251, 271, 271, 308, 308, 314, 314, 331, 331, 336, 336, 337, 337, 361, 361, 388, 388, 426, 426, 440, 440, 523, 523, 555, 555, 577, 577, 584, 584, 587, 587, 615, 615, 633, 633, 662, 662, 678, 678, 744, 744, 773, 773, 815, 815]}}, "density_of_states": {"bin_width_cm-1": 50, "percent_of_modes": [0, 1, 2, 6, 10, 7, 14, 7, 8, 0, 6, 11, 9, 7, 3, 4, 4]}, "mean_frequency_cm-1": 451, "mean_frequency_by_element_cm-1": {"Mn": 343, "Cr": 333, "As": 300, "O": 514}, "debye_temperature_of_the_mean_frequency_K": 865, "widest_gap_cm-1": 69, "branch_groups": [{"branches": 30, "range_cm-1": [0, 454], "kinetic_energy_percent": {"O": 47, "As": 18, "Cr": 18, "Mn": 17}}, {"branches": 22, "range_cm-1": [523, 789], "kinetic_energy_percent": {"O": 91}}, {"branches": 2, "range_cm-1": [804, 824], "kinetic_energy_percent": {"O": 96}}], "zero_point_energy_meV_per_atom": 83.9, "vibrational_free_energy_meV_per_atom": {"50 K": 84, "100 K": 83, "200 K": 79, "298 K": 68, "600 K": 4, "1000 K": -135}, "vibrational_entropy_J_per_K_mol_atoms": {"50 K": 0.2, "100 K": 1.8, "200 K": 7.3, "298 K": 13.1, "600 K": 27.1, "1000 K": 38.9}, "isochoric_heat_capacity_J_per_K_mol_atoms": {"50 K": 0.8, "100 K": 4.4, "200 K": 12.0, "298 K": 16.9, "600 K": 22.3, "1000 K": 23.9}, "isochoric_specific_heat_at_298_K_J_per_g_K": 0.547, "mean_on_site_force_constant_N_per_m": {"Mn": 449, "Cr": 398, "As": 485, "O": 282}, "rms_displacement_along_one_axis_at_298_K_Å": {"Mn": 0.049, "Cr": 0.05, "As": 0.048, "O": 0.065}, "rms_displacement_along_one_axis_at_0_K_Å": {"Mn": 0.033, "Cr": 0.034, "As": 0.031, "O": 0.05}, "rms_displacement_by_axis_at_298_K_Å": {"Mn": {"c": 0.045, "perpendicular to c": 0.05}, "Cr": {"c": 0.046, "perpendicular to c": 0.052}, "As": {"c": 0.044, "perpendicular to c": 0.05}, "O": {"c": 0.056, "perpendicular to c": 0.068}}}, "structure": {"cell": {"a": 4.422, "c": 8.652}, "sites": [["Mn", "2a", 0, 0, 0], ["Cr", "2a", 0, 0, 0.3294], ["As", "2a", 0, 0, 0.6639], ["O", "4c", 0.1861, 0.1861, 0.8267], ["O", "4c", 0.1942, 0.1942, 0.5061], ["O", "4c", 0.2041, 0.2041, 0.1601]], "relaxed_in": "r²SCAN+U (U = 1.7 eV on Mn and 1 eV on Cr)", "starting_structure": "a calculated one from the Alexandria database"}, "ground_state": {"method": "r²SCAN+U", "program": "dft", "energy_above_hull_meV_per_atom": 1, "magnetic_order": "ferrimagnetic"}, "notes_on_the_results": {"notes": ["The optical frequencies at Γ are without the shift of the longitudinal modes, which takes none above the highest.", "The zone's boundary is listed only where a wave doubles the cell. The softest mode there has 31% of its kinetic energy on O, 31% on As, 20% on Mn and 18% on Cr, and moves the atoms mostly perpendicular to c."]}, "run_times": {"this_property": ["r²SCAN+U single point, 108 runs (spin-polarised): from 25 s (18 atoms, 512 k-points) to 19 min (72 atoms, 128 k-points) on 16 vCPUs, summing to 10 h.", "PBEsol+U single point, 14 runs (18 atoms, spin-polarised): from 10 s (36 k-points, light settings) to 38 s (216 k-points) on 4 vCPUs (AMD EPYC), summing to 4.3 min.", "PBEsol+U search for the lowest filling of the orbitals, 2 runs (18 atoms, 18 k-points, spin-polarised, light settings): 10 to 11 s each on 4 vCPUs (AMD EPYC).", "PBEsol+U relaxation (18 atoms, 100 k-points, spin-polarised, 6 steps): 15 s on 16 vCPUs (AMD EPYC).", "PBEsol+U single point with band energies (18 atoms, 216 k-points, bands at 92 k-points, spin-polarised): 20 s on 16 vCPUs (AMD EPYC).", "PBEsol+U single point with band energies, 2 runs (18 atoms, 216 k-points, spin-polarised): 34 s (bands at 11 k-points) and 37 s (bands at 12 k-points) on 4 vCPUs (AMD EPYC).", "PBEsol+U DFPT permittivity and Born charges with their ground state (18 atoms, 128 k-points, 432-point k-mesh for the density and further k-points of its own for the field's response, spin-polarised): 86 s on 16 vCPUs (AMD EPYC).", "phonopy, phonon spectrum and thermal properties from given force constants (18 atoms): 4 s on 4 vCPUs (AMD EPYC).", "phonopy, phonon density of states from given force constants (18 atoms): 3 s on 4 vCPUs (AMD EPYC).", "phonopy, phonon dispersion from given force constants (18 atoms): 2 s on 4 vCPUs (AMD EPYC).", "Together these used 169 vCPU-hours."]}}